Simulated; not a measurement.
{"formula": "Cr3Ni12Al", "space_group": "P4/mmm", "property": "magnetic ground state among collinear orders", "method": {"name": "r²SCAN", "program": "dft", "known_error": "On metals of V to Ni other than oxides and halides in our tests, it told rightly whether a magnet has a net moment or is an antiferromagnet in 82 of 96, made strong magnets' net moments 14% too large on average, and gave moments to 13 of 22 that have no magnetic order. Its competing phases and elements may have used any of our builds. Put on one zero, their energies agreed within 0.13 meV per atom in nine of ten, but about one magnetic run in fifty ended in another state."}, "notes": ["The moments are spins alone, and a site's is that within a sphere whose radius is about 0.4 of its atom's shortest bond.", "A label such as Cr1 counts that element's sites, in the structure's order.", "The polarisation is averaged over about 0.1 eV.", "Moments that are too large can reverse the polarisation's sign, as they do in iron.", "r²SCAN puts the magnetic metals Cr, Fe and Co too low in energy beside many of their compounds, so one that has been made can seem unstable, most of all where that element is among its competing phases.", "In our tests r²SCAN made most magnetic metals' net moments too large, a few by over half. A weak moment can be several times too large, and even a large one may not be real."], "caution": "Some of these results are doubtful; see the notes after them.", "structure": {"cell": {"a": 3.524, "c": 14.119}, "sites": [["Cr", "1a", 0, 0, 0], ["Cr", "2g", 0, 0, 0.2501], ["Ni", "1c", 0.5, 0.5, 0], ["Ni", "1d", 0.5, 0.5, 0.5], ["Ni", "2h", 0.5, 0.5, 0.2509], ["Ni", "4i", 0, 0.5, 0.1257], ["Ni", "4i", 0, 0.5, 0.375], ["Al", "1b", 0, 0, 0.5]], "relaxed_in": "r²SCAN", "starting_structure": "a calculated one from the Alexandria database"}, "values": {"magnetic_order": "ferrimagnetic", "kind_of_order_is_decided_in_this_method": true, "net_moment_μB_per_formula_unit": 5.74, "magnetisation_T": 0.38, "site_moments_μB": {"Cr1": 2.63, "Cr2": 2.46, "Ni1": -0.17, "Ni2": -0.31, "Ni3": -0.14, "Ni4": -0.19, "Ni5": -0.24}, "spin_polarisation_at_fermi_level_percent": 86, "list_of_orders": [{"order": "parallel spins on Cr1 and Cr2 with Ni2 opposed", "energy_meV_per_magnetic_atom": 0}, {"order": "spins opposed in none of the Cr1–Cr1 pairs at 3.52 Å, none of the Cr1–Cr2 pairs at 3.53 Å and 1/6 of the Cr2–Cr2 pairs at 7.05 Å", "energy_meV_per_magnetic_atom": 8.2}, {"order": "spins opposed in all of the Cr1–Cr1 pairs at 3.52 Å, all of the Cr1–Cr2 pairs at 3.53 Å and none of the Cr2–Cr2 pairs at 7.05 Å", "energy_meV_per_magnetic_atom": 36}]}, "ground_state": {"method": "r²SCAN", "program": "dft", "energy_above_hull_meV_per_atom": 17}, "notes_on_the_results": {"notes": ["By their coarse meshes of k-points, the list's energies can be several meV off.", "This is the lowest state found from 15 collinear starts. The list's distances and energies, per Cr, are from rougher runs with fewer k-points, on the structure relaxed from parallel spins. With the full k-points, and relaxed only where that promised a gain, the best other state whose large spins aren't parallel lies 8.5 meV per Cr higher. The list leaves out further states, from +39 up."]}}